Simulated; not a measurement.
{"formula": "Fe2InO4", "space_group": "Cm", "property": "refractive index and optical absorption", "method": {"name": "r²SCAN+U by independent particles, moved to HSE06's gap, without excitons, local fields, phonons or spin–orbit coupling", "program": "dft", "known_error": "We have no test on magnets, and in our tests on 54 other crystals with direct gaps over 1.2 eV, it missed the refractive index measured below the gap by 3% on average."}, "notes": ["Spin–orbit coupling, which is left out, may change the gap and this spectrum.", "HSE06 can hold up moments and open a false gap in a compound that is really a metal, as many with one d electron or a mixed valence are.", "The onsets share the error of HSE06's gap. In our tests on 44 magnetic insulators of 3d metals, HSE06 missed the measured gap, mostly an edge of absorption, by 0.7 eV on average, and was usually too wide.", "The remaining notes are on the crystal's structure and ground state.", "In our tests on oxides, the gap in r²SCAN with a U missed measured ones by 0.5 eV on average, and was about as often too wide as too narrow.", "r²SCAN+U can choose the wrong magnetic order, or give one to a crystal that really has none.", "With a U, an order of the d orbitals can distort a crystal far more than it really does."], "caution": "Some of these results are doubtful; see the notes after them.", "values": {"refractive_index_at_long_wavelengths": 2.5, "electronic_permittivity": 6.27, "refractive_index_at_589_nm": 2.07, "refractive_index_at_589_nm_by_polarisation": {"along b": 1.72, "along c": 2.12, "perpendicular to the bc plane": 2.32}, "birefringence_at_long_wavelengths": 0.799, "birefringence_at_589_nm": 0.604, "abbe_number": null, "onset_of_direct_absorption_at_1_per_μm_eV": 0.99, "onset_above_band_gap_eV": 0.33, "onset_of_direct_absorption_at_10_per_μm_eV": 0.99, "direct_absorption_at_589_nm_per_μm": 2.2, "efficiency_of_an_ideal_solar_cell_0.5_μm_thick_by_direct_absorption_percent": 16.4}, "structure": {"cell": {"a": 10.662, "b": 6.124, "c": 6.237, "beta": 125.6}, "sites": [["Fe", "2a", 0, 0, 0], ["Fe", "2a", 0.001, 0, 0.4906], ["Fe", "4b", 0.2479, 0.2623, 0.4939], ["In", "2a", 0.366, 0, 0.1043], ["In", "2a", 0.6183, 0, 0.8717], ["O", "2a", 0.235, 0, 0.2507], ["O", "2a", 0.2352, 0, 0.6994], ["O", "2a", 0.7611, 0, 0.7471], ["O", "2a", 0.7643, 0, 0.2762], ["O", "4b", 0.0133, 0.2345, 0.2418], ["O", "4b", 0.4838, 0.2756, 0.7418]], "relaxed_in": "r²SCAN+U (U = 2.5 eV on Fe)", "starting_structure": "a guess, made by putting other elements into a known structure and scaling its cell"}, "ground_state": {"method": "r²SCAN+U", "program": "dft", "energy_above_hull_meV_per_atom": 61, "magnetic_order": "antiferromagnetic"}, "notes_on_the_results": {"notes": ["Every transition is moved up by 0.51 eV, which makes the least direct gap 0.99 eV, as in HSE06. The band gap in HSE06 is 0.65 eV, and without phonons nothing is absorbed between the two.", "The transition across r²SCAN+U's least direct gap is weak: its Kane energy 2|p|²/m is 0.11 eV, as a mean over polarisations. No transition at that point up to 3.0 eV higher has a mean Kane energy of 1 eV. But absorption is strong just above that gap, so the transition across the least direct gap doesn't describe the edge.", "Some polarisation reaches 1 per μm at 0.99 eV, and at 1.51 eV all of them do, a spread of 0.53 eV. The first polarisation lies along b and the last perpendicular to the bc plane, 90° apart.", "Up to 8 eV, the mean ε₂, smoothed by 0.1 eV, has peaks of 5.8 at 1.1 eV, 0.72 at 2.7 eV and 4.3 at 5.7 eV.", "Light of 589 nm lies above the direct gap, so the index there is the real part of a complex one, which we haven't tested and which can change fast with the wavelength. The mean index rises by 0.3982 from 656 to 486 nm, for an Abbe number of 2.7, which doesn't count, since the crystal absorbs at or near those wavelengths.", "Sunlight (AM1.5G) offers 61.1 mA/cm² above the band gap of 0.65 eV, of which a film 500 nm thick on a mirror, with no reflection at its front, absorbs 47.8 by direct transitions. With only the radiative loss of a perfect absorber with that gap, a film's efficiency would be 16.4%. That is as uncertain as the absorption near the edge.", "The shift exceeds the gap that it corrects, so the strength of the absorption near the edge is uncertain. Where that absorption is strong, the index is uncertain too, even at long wavelengths. In a magnet one shift for all transitions is crude, and those within an ion's own shell, which colour many such crystals, are missing.", "The remaining notes are on the crystal's structure and ground state.", "The crystal's relaxation began in space group Fd-3m with 14 atoms in the primitive cell, and didn't keep that symmetry.", "Started from a learned potential's guess instead, DFT relaxes the crystal into another form, with space group C2/c and 11.87 Å³ per atom, which is 5 meV per atom lower.", "Another structure of this formula, one from the Materials Project in space group C2/m, lies 12 meV per atom below the crystal.", "The lowest calculated mixture of competing phases rests on the fitted energy of Fe, with which that metal's compounds are usually off by 0.1 eV for each of its atoms, and seldom by over 0.3. Alloys and other metal-rich compounds of Fe are left out in r²SCAN+U, and one of them might lower the mixture."]}, "run_times": {"this_property": ["HSE06 single point with band energies, 3 runs (28 atoms, 24 k-points, spin-polarised): from 75 s (bands at 5 k-points) to 2.5 min (bands at 4 k-points) on 16 vCPUs, summing to 6.1 min.", "PBEsol+U single point, 2 runs (28 atoms, 8 k-points, spin-polarised): 19 to 49 s each on 4 vCPUs (Intel Xeon).", "PBEsol+U search for the lowest filling of the orbitals (28 atoms, 8 k-points, spin-polarised, light settings): 9.0 min on 4 vCPUs (Intel Xeon).", "r²SCAN+U single point with independent-particle optics (28 atoms, 256 k-points, 254 bands, k·p interpolation between the k-points, spin-polarised): 4.1 min on 16 vCPUs (AMD EPYC).", "r²SCAN+U single point with independent-particle optics (28 atoms, 256 k-points, 1 k-point for the optics, 72 empty bands, spin-polarised): 11 min on 16 vCPUs (Intel Xeon).", "Together these used 6.3 vCPU-hours."]}}